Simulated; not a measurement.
{"formula": "LaAs2", "space_group": "I4_1/amd", "property": "electric field gradients and quadrupole couplings", "method": {"name": "r²SCAN", "program": "dft", "known_error": "In our tests on 74 crystals, 83 quadrupole couplings of various elements lay typically 10% from the measured ones, and within 25% four times in five, though small ones can be far off."}, "notes": ["The gradients are for atoms at rest. Vzz is the tensor's principal value of largest size. A coupling is the size of eQVzz/h, for the isotope's tabulated quadrupole moment Q (Stone, IAEA, INDC(NDS)-0833, 2021). A site's number counts its element's sites in the structure's order."], "caution": "Some of these results are doubtful; see the notes after them.", "structure": {"origin_choice": 2, "cell": {"a": 4.262, "c": 32.776}, "sites": [["La", "8e", 0, 0.25, 0.307], ["As", "8e", 0, 0.25, 0.1252], ["As", "8e", 0, 0.25, 0.7704]], "relaxed_in": "r²SCAN", "starting_structure": "a calculated one from the Alexandria database"}, "values": {"sites": {"La": {"Vzz_1e21_V_per_m2": -1.09, "asymmetry": 0.28, "isotope": "139La", "quadrupole_coupling_size_MHz": 5.42, "highest_NQR_line_MHz": 1.15}, "As1": {"Vzz_1e21_V_per_m2": -28.2, "asymmetry": 0.59, "Vzz_axis": "along c", "isotope": "75As", "quadrupole_coupling_size_MHz": 212, "highest_NQR_line_MHz": 112}, "As2": {"Vzz_1e21_V_per_m2": 23.0, "asymmetry": 0.74, "Vzz_axis": "at right angles to c", "isotope": "75As", "quadrupole_coupling_size_MHz": 173, "highest_NQR_line_MHz": 93.8}}}, "ground_state": {"method": "r²SCAN", "program": "dft", "energy_above_hull_meV_per_atom": 87, "magnetic_order": "none"}, "notes_on_the_results": {"notes": ["By Löwdin's projections, As1's p orbital along the axis of Vzz holds 1.39 electrons, and the two across it 1.03 each on average; As2's p orbital along the axis of Vzz holds 0.94 electrons, and the two across it 1.30 each on average. These counts move charge from anions to cations, so they compare only between sites with like neighbours, and to about 0.03 electron. In our tests such counts followed large changes of a gradient, but not always those of about 10%.", "At La, a coarser mesh of k-points may change the gradient by up to a quarter, or by 0.04 × 10²¹ V/m² where it is small.", "The remaining notes are on the crystal's structure and ground state.", "The crystal lies 87 meV per atom above another structure of this formula, one from the Materials Project in space group P2_1/c."]}, "run_times": {"this_property": ["r²SCAN single point with electric field gradients (12 atoms, 675 k-points): 22 s on 16 vCPUs (Intel Xeon).", "r²SCAN single point with electric field gradients (12 atoms, 288 k-points): 32 s on 4 vCPUs (Intel Xeon).", "r²SCAN single point (12 atoms, 288 k-points): 52 s on 4 vCPUs (Intel Xeon).", "Together these used 11 vCPU-minutes."]}}